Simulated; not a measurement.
{"step": "CH2C(C)CH2* → CH2C(C)CH* + H*", "face": "D0₂₃-ZrAl₃(110)", "about": "Part of a network of reactions for the thermal atomic layer deposition of ZrAl3 on itself. The slab was cut from the crystal at rev-vdW-DF2's lattice (a = 4.007, c = 17.296 Å), and is 8.6 Å thick, with its lowest 57% of atoms held and Al outermost. In rev-vdW-DF2 it had the lowest surface energy of 26 endings of 5 low-index faces that aren't polar, each in its smallest cell, at chemical potentials midway between those of the film's equilibria with its two neighbouring solids. In rev-vdW-DF2's tests of this slab with Cl, CO and an adatom, a finer k-mesh than the energies' moved an energy of adsorption by up to 0.03 eV (1.9%), a wider cell (where the site was the same) by 0.01 eV (0.7%), and more held layers by 0.05 eV (3.6%), where the percentages are of those energies' mean size. The film is taken to be this form of the crystal, though it may grow in another, or be amorphous.", "method": "Plane-wave PAW DFT in our DFT code. rev-vdW-DF2 made the structures and vibrations, from starts that learned potentials proposed, and r²SCAN+rVV10, optB88-vdW and RPBE are single points on those structures. optB88-vdW is close kin to rev-vdW-DF2, so their agreement shows little, and RPBE has no dispersion, so it binds large fragments too weakly. A star marks what is adsorbed. Each fragment is alone in its cell on a clean face, where a film that grows is crowded and rough. Energies are electronic, with no zero-point energy unless they say so. The slab is Al66Zr18, with its lowest 48 atoms held, in a cell of 1.47 nm² by 25 Å, with a dipole correction. Its k-mesh is 2×2 shifted for structures and 3×3 shifted for energies, which are extrapolated from a Gaussian smearing of 0.2 eV. Each energy had a search for lower electronic states. rev-vdW-DF2's also tested for a magnet, and the other methods have spin only where it found one. Wavenumbers are with the slab held still, so by the reduced mass the stretch of a bond to one of its atoms is too low, by up to about half where that atom is much the lighter. Reactants and products are each at their lowest found, and apart, from runs that aren't among those timed here. Atoms count as bonded within 1.22 times the sum of their covalent radii plus 0.1 Å, and hollows of different stacking aren't told apart.", "search": "The learned potential PET-MAD began 18 scans and 40 guesses with the bonds half made, and refined the lowest, which it also tried at 24 other places. Another learned potential climbed from 32 copies of the lowest tops. DFT tried 1 of the lowest paths, and a lower one may exist. Moves between sites and conformers are taken to be faster than the step. One calculator jumped between all these structures, which is the likely cause of any warning on its trajectory's energy.", "known_errors": ["Against 15 barriers of small molecules on Ru, Rh, Ir and NiAl, derived from measurements (three are those of functionals that match molecular beams, one of them RPBE), the mean absolute error was 0.41 eV (46% of the mean size) in rev-vdW-DF2, 0.50 (55%) in r²SCAN+rVV10, 0.35 (39%) in optB88-vdW and 0.16 (18%) in RPBE. On average rev-vdW-DF2 put the 7 from the gas 0.56 eV (77%) too low, the 5 splittings on the surface 0.29 eV (31%) too low and the 3 recombinations 0.28 eV (22%) too high. In rev-vdW-DF2, 29 differences between them of over 0.2 eV (0.87 on average) were 58% off, and 86% had the right sign. So rev-vdW-DF2 missed our pass mark (0.2 eV and 25%, with differences under 50% off and 85% right in sign). RPBE met it. Trends between faces are barely tested. No measured case had a halogen, a precursor or a large ligand, or was on Mo or a silicide.", "A random 162 steps were searched again on PET-MAD alone, about three times as hard and from another seed. In rev-vdW-DF2 its top was over 0.1 eV lower (about 14% of a typical barrier) in 24, and that much higher in 11. Only 10 of the lower ones were converged saddles that lead to the products, and those were at most 0.5 eV lower.", "As a test of the program alone, VASP made r²SCAN+rVV10 single points on the same structures for 1099 steps of smaller fragments without spin. Its barriers differed from our DFT code's by a mean 0.004 eV (0.6% of their mean size), and by at most 0.03."], "outcome": "The top is a saddle that was converged on DFT's forces, with a negative curvature along its mode. DFT relaxations from its two sides gave the structures before and after it. Those could stop at 0.05 eV/Å, so either may be a shelf and no true minimum.", "top_above_the_reactants_eV": {"rev-vdW-DF2": 1.31, "r²SCAN+rVV10": 1.41, "optB88-vdW": 1.36, "RPBE": 1.51, "range": "0.20 eV, 14% of their mean size (0.10 eV without RPBE)"}, "reaction_energy_eV": {"rev-vdW-DF2": 0.1, "r²SCAN+rVV10": 0.11, "optB88-vdW": 0.12, "RPBE": 0.15, "range": "0.05 eV, 42% of their mean size (0.02 eV without RPBE)", "signs": "agree"}, "rates": {"about": "By transition-state theory, at kT/h over the highest in free energy of the top and the two sides, with no tunnelling, diffusion or count of equivalent paths. Where two fragments meet, a constant is per site, and is to be multiplied by both coverages. The adsorbate's atoms vibrate harmonically on a rigid slab, with imaginary modes and those under 50 cm⁻¹ raised to that, which understates the entropy of what is loosely bound.", "°C": [200, 300, 400], "forward": {"rev-vdW-DF2_zero_point_change_to_the_top_eV": -0.15, "rev-vdW-DF2_prefactor_over_the_top_at_300_°C_per_s": "6.2e+12", "log10_rate_constant_per_s": {"rev-vdW-DF2": [0.3, 2.5, 4.1], "r²SCAN+rVV10": [-0.7, 1.7, 3.4], "optB88-vdW": [-0.2, 2.1, 3.8], "RPBE": [-1.8, 0.8, 2.6], "range": [2.1, 1.7, 1.5], "range_without_RPBE": [1.0, 0.8, 0.7]}}, "backward": {"rev-vdW-DF2_zero_point_change_to_the_top_eV": 0.01, "rev-vdW-DF2_prefactor_over_the_top_at_300_°C_per_s": "6.6e+12", "log10_rate_constant_per_s": {"rev-vdW-DF2": [-0.2, 2.1, 3.7], "r²SCAN+rVV10": [-1.1, 1.3, 3.0], "optB88-vdW": [-0.5, 1.9, 3.5], "RPBE": [-1.9, 0.7, 2.5], "range": [1.7, 1.4, 1.2], "range_without_RPBE": [0.9, 0.8, 0.7]}}}, "in_rev-vdW-DF2": {"apart": {"CH2C(C)CH2*": "C to 2 Al and 1 Zr; C to 1 Zr; C to 1 Al (×2)", "CH2C(C)CH*": "C to 3 Al and 1 Zr; C to 2 Al; C to 1 Al", "H*": "H to 2 Al"}, "along_the_path": {"before": {"eV_against_the_top_on_the_structures_mesh": -1.32, "parting_C6–H8_Å": 1.1, "bonded": "C to 2 Al and 1 Zr; C to 1 Zr; C to 1 Al (×2)"}, "top": {"eV_against_the_top_on_the_structures_mesh": 0.0, "parting_C6–H8_Å": 1.54, "bonded": "C to 2 Al and 1 Zr; C to 1 Zr; C to 1 Al; C to 1 Al and 1 Zr; H to 1 Al and 1 Zr"}, "after": {"eV_against_the_top_on_the_structures_mesh": -0.55, "parting_C6–H8_Å": 2.77, "bonded": "C to 2 Al and 1 Zr; C to 1 Zr; C to 1 Al; C to 1 Al and 1 Zr; H to 2 Al and 1 Zr"}}, "at_the_top": {"bonds_to_the_slab_Å": {"C1–Al(s)": [1.94, 1.99], "C1–Zr(s)": [2.5], "C2–Zr(s)": [2.54], "C3–Al(s)": [2.08], "C6–Al(s)": [1.96], "C6–Zr(s)": [2.7], "H8–Al(s)": [1.77], "H8–Zr(s)": [2.02]}, "own_bonds_Å": {"C1–C2": 1.43, "C2–C3": 1.49, "C3–H4": 1.1, "C3–H5": 1.1, "C2–C6": 1.45, "C6–H7": 1.1}, "bader_charge_e": -3.64, "bader_charges_e": {"C1": -1.6, "C2": -0.09, "C3": -0.57, "H4": -0.0, "H5": 0.01, "C6": -0.82, "H7": 0.03, "H8": -0.61}, "work_function_eV": {"clean": 4.21, "with_it": 4.21}, "d_band_centre_of_the_bonded_atoms_when_clean_eV": 1.24, "largest_move_of_a_slab_atom_Å": 0.46, "wavenumbers_cm-1": "769i 186 258 314 334 402 489 516 601 618 663 691 871 951 1027 1081 1191 1232 1267 1385 1400 2920 2949 3009", "structure_Å": "C1 0.00 0.00 0.70; C2 -0.98 0.91 1.18; C3 -0.74 2.30 1.67; H4 0.34 2.53 1.75; H5 -1.25 2.51 2.62; C6 -2.37 0.52 1.04; H7 -2.63 -0.47 1.46; H8 -2.24 -0.40 -0.20; Zr(s) -1.15 0.85 -1.35; Al(s) 1.71 0.44 -0.10; Al(s) -0.41 -1.79 -0.08; Al(s) -1.53 3.49 0.16; Al(s) -3.78 1.67 0.28; Al(s) -3.08 -1.30 -1.48"}}, "run_times": ["a search for a fragment's poses with the learned potential PET-MAD (92 atoms): 687 s on 16 vCPUs (Intel Xeon).", "a search for a step's saddles with the learned potential PET-MAD (92 atoms): 737 s on 16 vCPUs (Intel Xeon).", "rev-vdW-DF2 search for a saddle and its ends in our DFT code, with the learned potential PET-MAD choosing the steps (92 atoms): 705 s on 16 vCPUs (AMD EPYC).", "rev-vdW-DF2 relaxation of a slab in our DFT code (84 atoms): 34 s on 16 vCPUs (Intel Xeon).", "rev-vdW-DF2 single point on a slab in our DFT code, with a search for lower electronic states, 3 runs (84 to 92 atoms): 63 to 297 s each on 16 vCPUs (AMD EPYC, Intel Xeon).", "r²SCAN+rVV10 single point on a slab in our DFT code, with a search for lower electronic states, 2 runs (84 to 92 atoms): 99 to 382 s each on 16 vCPUs (AMD EPYC, Intel Xeon).", "optB88-vdW single point on a slab in our DFT code, with a search for lower electronic states, 2 runs (84 to 92 atoms): 56 to 62 s each on 16 vCPUs (AMD EPYC, Intel Xeon).", "RPBE single point on a slab in our DFT code, with a search for lower electronic states, 2 runs (84 to 92 atoms): 31 s each on 16 vCPUs (AMD EPYC).", "searches for saddles and their ends with a learned potential, and not DFT (92 atoms): 16 s on one shared H100.", "rev-vdW-DF2 force constants of an adsorbate by finite differences in our DFT code, 2 runs (92 atoms): 311 to 528 s each on 16 vCPUs (AMD EPYC, Intel Xeon)."]}